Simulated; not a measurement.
{"formula": "NiCu15", "space_group": "P-6m2", "property": "Bader charges", "method": {"name": "r²SCAN, with Bader's analysis of the density", "program": "our DFT code", "known_error": "In our tests on over 100 crystals, our DFT code's and VASP's mean charges of an element differed by 0.01 e in the median, and by about 0.3 e at most, in perchlorates, where our DFT code's match a calculation with all the electrons."}, "notes": ["A Bader charge is not an oxidation state: in a salt it's usually smaller, and in an alloy it also counts how the atoms share the space.", "Our own script averages the atoms' charges, and gives any maximum of the density on a bond between two like atoms of a non-metal or metalloid to those atoms.", "Electrons between the atoms, as in an electride, count as an atom's unless the density has a maximum there."], "values": {"mean_charges_e": {"Ni": -0.09, "Cu": 0.01}, "mean_basin_volumes_Å3": {"Ni": 11.6, "Cu": 11.4}}, "structure": {"cell": {"a": 5.042, "c": 8.27}, "sites": [["Ni", "1a", 0, 0, 0], ["Cu", "1b", 0, 0, 0.5], ["Cu", "2h", "1/3", "2/3", 0.2501], ["Cu", "3j", 0.5, 0.5, 0], ["Cu", "3k", 0.5003, 0.4997, 0.5], ["Cu", "6n", 0.8341, 0.1659, 0.2489]], "relaxed_in": "r²SCAN", "starting_structure": "a calculated one from the Alexandria database"}, "ground_state": {"method": "r²SCAN", "program": "our DFT code", "energy_above_hull_meV_per_atom": 16, "magnetic_order": "none"}, "run_times": {"this_property": ["Our DFT code, r²SCAN single point with Bader charges (16 atoms, 1,352 k-points): 58 s on 16 vCPUs (Intel Xeon)."]}}